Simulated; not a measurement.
{"formula": "PdAuSi", "space_group": "F-43m", "property": "relaxed structure and formation energy", "method": {"name": "r²SCAN", "program": "our DFT code", "known_error": "On alloys and other crystals with few anions or none in our tests, it missed measured formation enthalpies by 0.05 eV per atom and volumes by 1.5% on average. Its competing phases and elements may have used any of our builds. Put on one zero, their energies agreed within 0.13 meV per atom in nine of ten, but about one magnetic run in fifty ended in another state."}, "notes": ["A learned potential took the relaxation's first steps, and DFT finished it. No distortion of lower symmetry was looked for, except any that an order of spins or orbitals brings, so the crystal may be unstable against one.", "The values with spin–orbit coupling rest on a further run, with no atom moved. All the others leave it out. In our tests on six compounds, our DFT code and VASP differed by 0.01 eV per atom on average in the coupling's effect on the formation energy.", "The hull is built from a list of measured and predicted phases of these elements, in the same method. Most of those were relaxed by a learned potential and then loosely by DFT, which in a few left the potential's cell as it was.", "In our tests the cohesive energies of 22 transition metals missed by 0.4 eV per atom on average, and a compound carries its elements' errors in proportion.", "The states at the Fermi level are averaged over about 0.1 eV.", "The formation energy is relative to fcc Pd (ferromagnetic in r²SCAN, unlike the real metal; the moments lower that metal by about 10 meV per Pd atom), fcc Au and diamond Si.", "Our list of phases has no other structure of this formula, so none was compared."], "structure": {"cell": {"a": 5.829}, "sites": [["Pd", "4a", 0, 0, 0], ["Au", "4b", 0.5, 0.5, 0.5], ["Si", "4c", 0.25, 0.25, 0.25]], "relaxed_in": "r²SCAN", "before_relaxation": {"source": "a calculated one from the Open Quantum Materials Database", "space_group": "F-43m", "cell": {"a": 5.887}, "sites": [["Pd", "4a", 0, 0, 0], ["Au", "4b", 0.5, 0.5, 0.5], ["Si", "4c", 0.25, 0.25, 0.25]]}}, "values": {"formation_energy_eV_per_atom": -0.271, "energy_above_hull_meV_per_atom": 79, "cohesive_energy_eV_per_atom": 4.33, "band_gap_eV": 0.0, "states_at_fermi_level_per_eV_per_atom": 0.42, "unenhanced_sommerfeld_coefficient_mJ_per_K2_per_mol_of_atoms": 1.0, "density_g_per_cm3": 11.11, "volume_Å3_per_atom": 16.51, "magnetic_order": "none", "formation_energy_with_spin_orbit_eV_per_atom": -0.285, "band_gap_with_spin_orbit_eV": 0.0, "states_at_fermi_level_with_spin_orbit_per_eV_per_atom": 0.43, "dimensions_of_bonding": 3, "is_polar": false, "nearest_neighbours_Å": {"Au–Si": 2.52, "Pd–Si": 2.52}, "neighbours": {"Pd": "4 Si at 2.52 Å and 6 Au at 2.91 Å", "Au": "4 Si at 2.52 Å and 6 Pd at 2.91 Å", "Si": "4 Pd at 2.52 Å and 4 Au at 2.52 Å"}, "lowest_mixture_of_other_formulas": [{"formula": "Pd2Si", "space_group": "P-62m", "share_of_atoms": 0.5, "formation_energy_eV_per_atom": -0.683, "structure_is_from": "the Materials Project"}, {"formula": "Au4Si", "space_group": "I-42m", "share_of_atoms": 0.417, "formation_energy_eV_per_atom": -0.019, "structure_is_from": "OQMD"}, {"formula": "Si", "share_of_atoms": 0.083}], "energy_above_that_mixture_meV_per_atom": 79}, "notes_on_the_results": {"notes": ["No lower state came from starting with parallel spins."]}, "run_times": {"relaxation_and_ground_state": ["The learned potential PET-MAD, first guess at the structure, which DFT may not use (3 atoms): 14 s on 4 vCPUs (AMD EPYC).", "Our DFT code, r²SCAN single point, 4 runs (3 atoms): from 5 s (9×9×9 k-mesh, spin-polarised, light settings) to 8 s (6×6×6 k-mesh, spin-polarised) on 4 vCPUs (AMD EPYC), summing to 25 s.", "Our DFT code, r²SCAN relaxation, 2 runs (3 atoms): 9 s (9×9×9 k-mesh, 5 steps) and 15 s (16×16×16 k-mesh, 4 steps) on 4 vCPUs (AMD EPYC).", "Our DFT code, r²SCAN single point with band energies (3 atoms, 1,024 k-points, bands at 145 k-points): 7 s on 4 vCPUs (AMD EPYC).", "Our DFT code, r²SCAN single point with density of states (3 atoms, 14×14×14 k-mesh): 9 s on 4 vCPUs (AMD EPYC).", "Our DFT code, r²SCAN+SOC single point with density of states (3 atoms, 14×14×14 k-mesh): 19 s on 4 vCPUs (AMD EPYC).", "Together these used 6.5 vCPU-minutes."]}}